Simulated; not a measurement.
{"formula": "Sc5PdZn4", "space_group": "P4/mmm", "property": "relaxed structure and formation energy", "method": {"name": "r²SCAN", "program": "dft", "known_error": "On alloys and other crystals with few anions or none in our tests, it missed measured formation enthalpies by 0.05 eV per atom and volumes by 1.5% on average. Its competing phases and elements may have used any of our builds. Put on one zero, their energies agreed within 0.13 meV per atom in nine of ten, but about one magnetic run in fifty ended in another state."}, "notes": ["A learned potential took the relaxation's first steps, and DFT finished it. No distortion of lower symmetry was looked for, except any that an order of spins or orbitals brings, so the crystal may be unstable against one.", "The hull is built from a list of measured and predicted phases of these elements, in the same method. Most of those were relaxed by a learned potential and then loosely by DFT, which in a few left the potential's cell as it was.", "In our tests the cohesive energies of 22 transition metals missed by 0.4 eV per atom on average, and a compound carries its elements' errors in proportion.", "The states at the Fermi level are averaged over about 0.1 eV.", "A label such as Sc1 counts that element's sites, in the structure's order.", "The formation energy is relative to hcp Sc (ferromagnetic in r²SCAN, unlike the real metal; the moments lower that metal by about 40 meV per Sc atom), fcc Pd (ferromagnetic in r²SCAN, unlike the real metal; the moments lower that metal by about 10 meV per Pd atom) and hcp Zn.", "Our list of phases has no other structure of this formula, so none was compared."], "structure": {"cell": {"a": 3.329, "c": 16.559}, "sites": [["Sc", "1a", 0, 0, 0], ["Sc", "2g", 0, 0, 0.2015], ["Sc", "2g", 0, 0, 0.4028], ["Pd", "1d", 0.5, 0.5, 0.5], ["Zn", "2h", 0.5, 0.5, 0.1013], ["Zn", "2h", 0.5, 0.5, 0.3007]], "relaxed_in": "r²SCAN", "before_relaxation": {"source": "a calculated one from the Alexandria database", "space_group": "P4/mmm", "cell": {"a": 3.349, "c": 16.62}, "sites": [["Sc", "1a", 0, 0, 0], ["Sc", "2g", 0, 0, 0.2017], ["Sc", "2g", 0, 0, 0.4019], ["Pd", "1d", 0.5, 0.5, 0.5], ["Zn", "2h", 0.5, 0.5, 0.1013], ["Zn", "2h", 0.5, 0.5, 0.3004]]}}, "values": {"formation_energy_eV_per_atom": -0.51, "energy_above_hull_meV_per_atom": 0, "cohesive_energy_eV_per_atom": 3.52, "band_gap_eV": 0.0, "states_at_fermi_level_per_eV_per_atom": 0.69, "unenhanced_sommerfeld_coefficient_mJ_per_K2_per_mol_of_atoms": 1.63, "density_g_per_cm3": 5.36, "volume_Å3_per_atom": 18.35, "magnetic_order": "none", "dimensions_of_bonding": 3, "is_polar": false, "nearest_neighbours_Å": {"Sc–Pd": 2.85, "Sc–Zn": 2.87}, "neighbours": {"Sc1": "8 Zn at 2.89 Å and 6 Sc (4 at 3.33 and 2 at 3.34 Å)", "Sc2": "8 Zn (4 at 2.87 and 4 at 2.88 Å) and 6 Sc (5 at 3.33 and 1 at 3.34 Å)", "Sc3": "4 Pd at 2.85 Å, 4 Zn at 2.90 Å and 6 Sc (1 at 3.22 and 5 at 3.33 Å)", "Pd": "8 Sc at 2.85 Å, 2 Zn at 3.30 Å and 4 Pd at 3.33 Å", "Zn1": "8 Sc (4 at 2.88 and 4 at 2.89 Å) and 6 Zn (1 at 3.30, 4 at 3.33 and 1 at 3.35 Å)", "Zn2": "8 Sc (4 at 2.87 and 4 at 2.90 Å), 1 Pd at 3.30 Å and 5 Zn (1 at 3.30 and 4 at 3.33 Å)"}, "lowest_mixture_of_other_formulas": [{"formula": "Sc4PdZn3", "space_group": "P4/mmm", "share_of_atoms": 0.8, "formation_energy_eV_per_atom": -0.535, "structure_is_from": "Alexandria"}, {"formula": "ScZn", "space_group": "Pm-3m", "share_of_atoms": 0.2, "formation_energy_eV_per_atom": -0.407, "structure_is_from": "the Materials Project"}], "energy_above_that_mixture_meV_per_atom": 0}, "notes_on_the_results": {"notes": ["The relaxed crystal is itself among the listed phases, one from Alexandria.", "No lower state came from starting with parallel or opposed spins."]}, "run_times": {"relaxation_and_ground_state": ["The learned potential PET-MAD, first guess at the structure, which DFT may not use (10 atoms): 15 s on 4 vCPUs (AMD EPYC).", "r²SCAN single point, 7 runs (10 atoms): from 11 s (50 k-points, spin-polarised) to 21 s (256 k-points, spin-polarised, light settings) on 4 vCPUs (AMD EPYC), summing to 2.0 min.", "r²SCAN single point, 4 runs (20 atoms, 128 k-points, spin-polarised, light settings): 11 to 21 s each on 16 vCPUs (AMD EPYC), summing to 61 s.", "r²SCAN relaxation (10 atoms, 256 k-points, 4 steps): 10 s on 16 vCPUs (AMD EPYC).", "r²SCAN single point with band energies (10 atoms, 288 k-points, bands at 141 k-points): 9 s on 16 vCPUs (AMD EPYC).", "Together these used 31 vCPU-minutes."]}}